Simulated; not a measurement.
{"material": "amorphous SiO₂/largely crystalline HfO₂ with an oxide layer of 50% Ca and 50% Na", "family": "dipole layers between amorphous silica and largely crystalline hafnia", "design": {"dopant": "Na", "codopant": "Ca", "share": 50}, "added_cations_1e14_per_cm2": {"Ca": 3.63, "Na": 3.63}, "method": "Learned potentials made this structure. NEP89 quenched the two films, and PET-MAD relaxed them, and then, with every mass set to 25 u, melted the middle of the stack at 5000 K, held it at 3200 K for 4.5 ps, cooled it to 1400 K in 9 ps and then to 100 K, and relaxed it. r²SCAN at 500 eV (PAW, Γ point, dipole correction) then relaxed it for up to 12 steps, towards 0.12 eV/Å. Atoms tagged 0 stayed where the potentials put them, and those tagged 2 moved as one body. The undoped stacks' and crystalline oxides' values were calculated beforehand in the DFT code, with the same PAW files. A threshold shift is the vacuum step of a blank, which is the same stack with a layer of HfO₂, less this stack's.", "check_against_measurements": "This method missed its check: for six elements, differences between mean shifts were 0.32 V off, where 0.25 was allowed and predicting no change gives 0.44. That supports a large change's direction, and not its size. The other quantities are unchecked. No measured shift was compared for Ca. No measured shift was compared for Na.", "limits": "There is no silicon channel, gate metal or fixed charge, and the layer was put at the interface by hand. The potentials have no explicit long-range electrostatics. PET-MAD's energies favour large dipoles more than r²SCAN's do, so it probably exaggerates differences between layers. The slab's free faces can set its gap. The melt's height is fixed by an assumed volume for each oxide, which the added thickness mostly repeats.", "note": "This is one small glass. Its step scatters from glass to glass by 0.6 to 1.2 V, depending on the layer, so only the mean of many is a prediction. A state's shares are as the DFT code divides it among the atoms, and another division would give other shares.", "zero_of_the_shifts": "The blank only adds HfO₂ to HfO₂, which should shift nothing, yet its vacuum step lies 0.26 ± 0.05 V from that of the stack with no layer, for an unknown cause. So the zero of these shifts is unsure by about that much, and those from the blank were mostly more negative than the measured ones.", "threshold_shift_of_all_cells_V": {"mean": -1.185, "standard_error": 0.087, "cells": 128, "mean_from_the_stack_with_no_layer": -0.92}, "r2SCAN": {"vacuum_step_hafnia_less_silica_eV": -1.271, "slab_gap_eV": 4.145, "highest_filled_state_shares": {"O": 0.94, "Si": 0.03, "Hf": 0.01, "Ca": 0.0, "Na": 0.02}, "lowest_empty_state_shares": {"O": 0.4, "Si": 0.0, "Hf": 0.6, "Ca": 0.0, "Na": 0.0}, "threshold_shift_V": -0.519, "largest_force_left_eV_per_angstrom": 0.074, "dopants": {"Ca": {"effective_coordination_number": 4.55, "oxygen_bond_angstrom": 2.336, "share_of_its_oxygens_on_Si": 0.88, "share_of_its_oxygens_on_Hf": 0.25}, "Na": {"effective_coordination_number": 3.65, "oxygen_bond_angstrom": 2.443, "share_of_its_oxygens_on_Si": 0.54, "share_of_its_oxygens_on_Hf": 0.54}}, "Si_O_Si_bridges": 42, "oxygens_on_one_Si": 12, "O_O_bonds": 0}, "structure_from_the_learned_potentials": {"cell_angstrom": [10.5, 10.5, 29.0], "elements": "O O Si O Si O Si O O O O Si O Si O O Si O O O O O O Si O O O O Si O O O Si Si Si O O Si O O Si O Si O O Si Si O O Si O Si Si O Si Si O O O O O O O O O O O Si O O Si Si Hf O O Hf O Hf Hf O O O O O O Hf O Hf O O O O O Hf Hf O Hf Hf O O Hf Hf O O Hf Hf Hf O O Hf O Hf O O O O O O Hf Hf O O O Hf O Hf O O O O O O O O O O O O Hf O O O Hf Hf Ca O Na O O O Ca Ca Ca Na O Na O Na", "tags": "11100011000100101010111111001111011110100100110001010000101110011011010122222211221222221121222212211121121121211122221212121121112111112112112111111111111111", "positions_angstrom": [[7.186, 2.758, 10.559], [3.133, 5.363, 10.381], [10.41, 6.078, 12.949], [10.055, 2.446, 9.232], [4.059, 4.326, 6.282], [10.076, 6.903, 8.074], [2.937, 5.977, 11.858], [6.529, 0.333, 11.279], [9.13, 8.247, 6.195], [6.52, 6.773, 8.037], [8.006, 0.011, 6.127], [4.194, 8.653, 10.871], [5.602, 4.932, 6.216], [1.937, 6.441, 5.974], [9.488, 6.414, 11.592], [5.473, 0.71, 6.865], [4.672, 6.094, 14.368], [7.048, 4.171, 8.269], [3.96, 5.395, 12.984], [9.766, 10.467, 7.98], [8.891, 0.598, 10.5], [5.64, 8.051, 10.289], [3.438, 9.456, 9.675], [3.0, 0.55, 9.596], [4.88, 3.588, 9.702], [0.76, 7.591, 10.006], [3.003, 5.303, 5.436], [2.064, 6.485, 7.6], [9.617, 8.83, 13.206], [8.151, 1.858, 12.752], [2.082, 3.26, 9.482], [6.246, 5.916, 13.962], [3.913, 1.186, 6.709], [9.731, 7.709, 10.62], [6.457, 4.016, 9.817], [4.465, 9.694, 12.104], [1.441, 5.822, 12.463], [9.46, 9.825, 6.49], [6.605, 5.194, 10.885], [7.665, 1.368, 8.322], [1.809, 9.397, 6.232], [8.237, 7.827, 9.898], [6.841, 5.403, 7.214], [6.835, 9.361, 8.241], [9.929, 8.952, 11.616], [0.908, 2.388, 10.2], [6.793, 7.977, 9.096], [0.389, 10.054, 5.706], [3.007, 0.001, 5.999], [5.02, 0.716, 11.762], [3.948, 2.685, 5.99], [3.405, 4.149, 9.335], [1.074, 7.456, 8.435], [0.328, 6.162, 5.669], [9.141, 1.09, 8.996], [9.542, 6.713, 6.547], [8.798, 0.104, 15.896], [3.537, 4.511, 7.763], [4.063, 1.262, 10.592], [5.12, 1.634, 13.031], [9.625, 4.981, 13.761], [3.166, 1.264, 8.154], [1.465, 8.93, 7.794], [0.628, 2.823, 11.676], [3.311, 7.535, 11.579], [2.218, 7.992, 5.47], [10.312, 10.144, 13.862], [7.742, 1.422, 11.275], [8.254, 5.712, 6.434], [1.494, 0.825, 10.086], [6.946, 0.243, 7.371], [10.358, 0.171, 15.401], [9.829, 8.828, 23.126], [2.825, 2.331, 21.558], [8.074, 4.735, 23.553], [8.077, 0.92, 22.038], [9.823, 2.333, 21.555], [4.576, 0.92, 22.041], [6.26, 7.58, 19.257], [10.143, 6.48, 17.717], [2.825, 7.578, 21.541], [1.077, 9.972, 23.558], [8.065, 3.692, 19.347], [8.08, 9.977, 23.559], [9.827, 5.051, 21.738], [6.327, 8.829, 23.13], [6.325, 10.305, 21.749], [1.078, 6.166, 22.021], [3.625, 2.338, 15.389], [0.793, 3.667, 19.247], [4.573, 9.976, 23.564], [9.576, 9.4, 18.732], [9.832, 7.579, 21.538], [2.827, 3.584, 23.139], [6.326, 3.587, 23.134], [8.074, 2.291, 23.51], [2.687, 2.4, 19.439], [9.825, 3.585, 23.137], [9.828, 10.305, 21.743], [7.041, 8.973, 18.093], [1.99, 2.666, 16.296], [1.165, 5.253, 18.004], [4.578, 2.289, 23.514], [6.834, 2.963, 15.027], [6.425, 2.516, 19.387], [1.077, 0.92, 22.037], [9.637, 2.582, 19.519], [1.108, 6.335, 19.916], [1.077, 7.53, 23.497], [9.917, 7.528, 19.367], [1.077, 4.729, 23.555], [4.529, 5.276, 17.568], [4.561, 8.744, 19.247], [4.517, 1.685, 19.848], [6.327, 5.052, 21.733], [8.079, 7.536, 23.492], [6.322, 2.331, 21.554], [2.828, 5.049, 21.741], [3.032, 7.611, 19.469], [8.077, 6.169, 22.019], [1.448, 8.782, 19.188], [4.578, 4.733, 23.555], [8.105, 6.773, 19.866], [2.826, 8.827, 23.129], [1.092, 1.136, 19.974], [8.115, 0.068, 17.862], [1.072, 2.286, 23.511], [4.569, 6.147, 19.823], [8.034, 1.092, 19.876], [10.463, 7.522, 13.777], [6.329, 7.582, 21.54], [2.332, 1.275, 17.768], [2.78, 6.524, 17.72], [5.547, 3.591, 17.886], [9.875, 1.382, 17.933], [2.944, 3.831, 18.001], [4.58, 7.536, 23.492], [6.633, 1.389, 17.758], [5.525, 2.154, 16.137], [2.827, 10.304, 21.745], [1.043, 4.391, 16.216], [5.997, 6.569, 17.566], [4.577, 6.168, 22.02], [0.84, 10.404, 18.293], [7.205, 0.303, 14.11], [0.842, 9.778, 16.329], [5.534, 8.58, 16.269], [0.538, 1.656, 15.255], [5.614, 0.27, 15.59], [4.102, 7.538, 14.722], [7.067, 6.952, 12.166], [10.04, 2.831, 13.47], [6.179, 3.681, 12.981], [7.913, 5.174, 15.471], [4.393, 5.058, 15.622], [1.849, 7.579, 15.442], [8.042, 8.715, 13.435], [3.742, 0.126, 14.331]]}, "structure_after_r2SCAN": {"cell_angstrom": [10.5, 10.5, 29.0], "elements": "O O Si O Si O Si O O O O Si O Si O O Si O O O O O O Si O O O O Si O O O Si Si Si O O Si O O Si O Si O O Si Si O O Si O Si Si O Si Si O O O O O O O O O O O Si O O Si Si Hf O O Hf O Hf Hf O O O O O O Hf O Hf O O O O O Hf Hf O Hf Hf O O Hf Hf O O Hf Hf Hf O O Hf O Hf O O O O O O Hf Hf O O O Hf O Hf O O O O O O O O O O O O Hf O O O Hf Hf Ca O Na O O O Ca Ca Ca Na O Na O Na", "tags": "11100011000100101010111111001111011110100100110001010000101110011011010122222211221222221121222212211121121121211122221212121121112111112112112111111111111111", "positions_angstrom": [[7.191, 2.741, 10.573], [3.154, 5.318, 10.41], [10.379, 6.027, 12.943], [10.055, 2.446, 9.232], [4.059, 4.326, 6.282], [10.076, 6.903, 8.074], [2.922, 5.948, 11.876], [6.514, 0.323, 11.282], [9.13, 8.247, 6.195], [6.52, 6.773, 8.037], [8.006, 0.011, 6.127], [4.185, 8.629, 10.867], [5.602, 4.932, 6.216], [1.937, 6.441, 5.974], [9.458, 6.4, 11.599], [5.473, 0.71, 6.865], [4.624, 6.05, 14.434], [7.048, 4.171, 8.269], [3.892, 5.369, 13.05], [9.766, 10.467, 7.98], [8.884, 0.589, 10.498], [5.628, 8.036, 10.278], [3.427, 9.439, 9.675], [2.995, 0.536, 9.594], [4.886, 3.543, 9.677], [0.743, 7.603, 10.007], [3.003, 5.303, 5.436], [2.064, 6.485, 7.6], [9.579, 8.774, 13.26], [8.136, 1.812, 12.78], [2.081, 3.247, 9.472], [6.193, 5.854, 14.004], [3.913, 1.186, 6.709], [9.72, 7.71, 10.644], [6.455, 3.993, 9.819], [4.455, 9.662, 12.107], [1.408, 5.809, 12.439], [9.46, 9.825, 6.49], [6.577, 5.169, 10.892], [7.665, 1.368, 8.322], [1.809, 9.397, 6.232], [8.232, 7.836, 9.911], [6.841, 5.403, 7.214], [6.835, 9.361, 8.241], [9.921, 8.928, 11.676], [0.91, 2.375, 10.194], [6.793, 7.977, 9.096], [0.389, 10.054, 5.706], [3.007, 0.001, 5.999], [5.004, 0.685, 11.772], [3.948, 2.685, 5.99], [3.412, 4.125, 9.336], [1.074, 7.456, 8.435], [0.328, 6.162, 5.669], [9.141, 1.09, 8.996], [9.542, 6.713, 6.547], [8.731, 0.012, 16.017], [3.537, 4.511, 7.763], [4.044, 1.24, 10.61], [5.088, 1.592, 13.054], [9.619, 4.894, 13.738], [3.166, 1.264, 8.154], [1.465, 8.93, 7.794], [0.64, 2.796, 11.678], [3.312, 7.5, 11.575], [2.218, 7.992, 5.47], [10.258, 10.068, 13.976], [7.735, 1.4, 11.291], [8.254, 5.712, 6.434], [1.486, 0.813, 10.073], [6.946, 0.243, 7.371], [10.291, 0.084, 15.523], [9.727, 8.749, 23.276], [2.723, 2.251, 21.707], [7.972, 4.655, 23.703], [7.976, 0.841, 22.188], [9.721, 2.254, 21.704], [4.474, 0.841, 22.191], [6.161, 7.484, 19.394], [10.049, 6.395, 17.867], [2.724, 7.499, 21.691], [0.975, 9.893, 23.708], [7.967, 3.587, 19.49], [7.978, 9.898, 23.709], [9.725, 4.972, 21.888], [6.226, 8.75, 23.28], [6.224, 10.226, 21.898], [0.977, 6.087, 22.171], [3.573, 2.261, 15.533], [0.691, 3.578, 19.385], [4.472, 9.897, 23.713], [9.488, 9.311, 18.869], [9.73, 7.5, 21.688], [2.726, 3.505, 23.289], [6.224, 3.508, 23.284], [7.973, 2.212, 23.66], [2.585, 2.317, 19.577], [9.723, 3.506, 23.286], [9.726, 10.226, 21.892], [6.943, 8.896, 18.253], [1.93, 2.579, 16.425], [1.069, 5.165, 18.142], [4.476, 2.21, 23.664], [6.782, 2.884, 15.113], [6.323, 2.419, 19.51], [0.975, 0.84, 22.186], [9.539, 2.483, 19.667], [1.012, 6.244, 20.06], [0.975, 7.451, 23.646], [9.821, 7.44, 19.512], [0.975, 4.649, 23.704], [4.438, 5.196, 17.662], [4.456, 8.639, 19.378], [4.417, 1.605, 19.989], [6.225, 4.973, 21.883], [7.978, 7.457, 23.642], [6.22, 2.252, 21.704], [2.727, 4.97, 21.89], [2.929, 7.511, 19.612], [7.976, 6.09, 22.169], [1.358, 8.703, 19.341], [4.476, 4.654, 23.705], [8.008, 6.692, 20.019], [2.725, 8.748, 23.279], [0.992, 1.047, 20.116], [8.032, -0.027, 17.988], [0.971, 2.206, 23.661], [4.468, 6.056, 19.969], [7.931, 0.996, 20.012], [10.408, 7.448, 13.813], [6.227, 7.502, 21.69], [2.233, 1.2, 17.905], [2.688, 6.433, 17.846], [5.45, 3.504, 18.002], [9.78, 1.289, 18.076], [2.856, 3.752, 18.152], [4.478, 7.456, 23.642], [6.559, 1.307, 17.874], [5.49, 2.073, 16.242], [2.725, 10.224, 21.895], [0.968, 4.298, 16.357], [5.903, 6.486, 17.699], [4.475, 6.088, 22.169], [0.747, 10.316, 18.434], [7.183, 0.261, 14.178], [0.76, 9.69, 16.466], [5.415, 8.539, 16.425], [0.475, 1.571, 15.375], [5.582, 0.206, 15.655], [4.057, 7.494, 14.796], [7.03, 6.909, 12.194], [10.073, 2.735, 13.489], [6.17, 3.623, 13.045], [7.902, 5.092, 15.517], [4.34, 5.026, 15.704], [1.805, 7.505, 15.562], [7.998, 8.671, 13.456], [3.739, 0.085, 14.35]]}, "run_times": ["melt and quench of 2 cells with the learned potential PET-MAD, 64 runs (158 atoms): 2,185 to 5,118 s each on 4 vCPUs (AMD EPYC, Intel Xeon).", "r²SCAN relaxation, 128 runs (158 atoms): 114 to 1,376 s each on 16 vCPUs (AMD EPYC, Intel Xeon).", "HSE06 single point, 4 runs (158 atoms): 381 to 628 s each on 16 vCPUs (AMD EPYC)."]}